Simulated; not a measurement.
{"formula": "CaAl2SiO6", "space_group": "C2/c", "property": "elastic stiffness", "method": {"name": "r²SCAN, from the stresses under strains of about 1% with the atoms relaxed, at 0 K", "program": "dft", "known_error": "In our tests of r²SCAN on semiconductors and insulators without moments, the bulk modulus was typically 6% from the measured one (167 crystals), and the shear modulus 4%, mostly too high (57)."}, "notes": ["The constants are the independent ones, in Voigt's notation, with x along a and y in the plane of a and b.", "The first three moduli are a polycrystal's, as Hill's means of Reuss's and Voigt's bounds, and they give the sound speeds and the Debye temperature. The hydrostatic bulk modulus is a single crystal's, in the limit of zero pressure. The minimum conductivity is Cahill's estimate of what vibrations alone would carry in the same solid fully disordered, at high temperature, and isn't the crystal's.", "An elastically stable crystal can still have unstable vibrations.", "The remaining notes are on the crystal's structure and ground state.", "The gap in r²SCAN is typically 20 to 30% too narrow, by our tests."], "caution": "Some of these results are doubtful; see the notes after them.", "values": {"bulk_modulus_GPa": 60.2, "shear_modulus_GPa": 33.0, "young_modulus_GPa": 83.8, "poisson_ratio": 0.27, "elastically_stable": true, "elastic_constants_GPa": {"C11": 103, "C12": 60.2, "C13": 33.9, "C22": 68.6, "C23": 22.9, "C33": 182, "C44": 29.3, "C55": 44.2, "C66": 51.5, "C15": 6.2, "C25": -9.2, "C35": -21.0, "C46": -7.7}, "density_g_per_cm3": 2.68, "hydrostatic_bulk_modulus_GPa": 55.1, "bulk_modulus_bounds_GPa": [55.1, 65.3], "shear_modulus_bounds_GPa": [25.3, 40.8], "universal_anisotropy_index": 3.2, "bulk_over_shear_modulus": 1.82, "young_moduli_along_x_y_z_GPa": [43.1, 29.6, 158], "linear_compressibilities_along_x_y_z_per_TPa": [-0.18, 14.0, 4.35], "longitudinal_sound_speed_km_per_s": 6.24, "transverse_sound_speed_km_per_s": 3.51, "mean_sound_speed_km_per_s": 3.91, "debye_temperature_K": 488, "minimum_lattice_thermal_conductivity_W_per_m_K": 1.3}, "measured": ["Measured on CaAl2SiO6 (alloy, C2/c): Debye temperature 820 K (calorimetric, T^3 law applied to the lowest-temperature adiabatic heat capacities).", "Measured: density 3.435 g/cm³ (diopside type, 298 K, X-ray).", "Measured: density 3.4 g/cm³ (kushiroite)."], "structure": {"cell": {"a": 10.605, "b": 10.249, "c": 5.801, "beta": 120.87}, "sites": [["Ca", "4e", 0, 0.2139, 0.25], ["Al", "8f", 0.2342, 0.0698, 0.7743], ["Si", "4e", 0, 0.7119, 0.25], ["O", "8f", 0.0859, 0.3675, 0.0312], ["O", "8f", 0.1131, 0.2003, 0.7092], ["O", "8f", 0.1963, 0.0509, 0.4423]], "relaxed_in": "r²SCAN", "starting_structure": "a calculated one from the Alexandria database"}, "ground_state": {"method": "r²SCAN", "program": "dft", "energy_above_hull_meV_per_atom": 74, "magnetic_order": "none"}, "notes_on_the_results": {"notes": ["The crystal is so anisotropic that its polycrystal's shear modulus, and what follows from that, is only a rough guide.", "The remaining notes are on the crystal's structure and ground state.", "Another structure of this formula, one from the Materials Project in space group C2, lies 54 meV per atom below the crystal."]}, "run_times": {"this_property": ["r²SCAN relaxation in a fixed cell for the elastic constants, 9 runs (20 atoms, 75 k-points): from 11 s (4 steps) to 26 s (6 steps) on 16 vCPUs (Intel Xeon), summing to 3.1 min."]}}